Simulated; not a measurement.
{"formula": "Ti2Ru3Ga", "space_group": "P4/mmm", "property": "optical response and colour of a metal", "method": {"name": "r²SCAN", "program": "dft", "known_error": "In our tests on 21 metals, its reflectance near 633 nm missed the measured one by 4 percentage points in the median, but by 19 to 28 in copper, TiN and AuAl₂, and in an earlier test by 38 in VN."}, "notes": ["The spectrum is that of independent particles, without local fields or spin–orbit coupling. The free electrons' damping isn't calculated, but taken as 0.1 eV. The transitions between bands are smeared by 0.1 eV, and their lifetimes, which would smooth peaks and dips, are left out.", "A reflectance is a flat surface's at normal incidence, and the colour is that of its mirror reflection in daylight. They and ε are means over polarisations. The film is free-standing and has that mean ε, and the sunlight is AM1.5G. The sphere is far smaller than the wavelength, and a value for a range is a mean over photon energy.", "The lowest plasmon is taken as the first energy at which ε₁ rises through zero with an ε₂ under 2, or under 5 if that zero is sharp. The strongest peak of energy loss can lie far higher. Over 8 eV ε₁ often grazes zero, so the plasmon can be many eV wide, and another zero could have counted. Its energy hasn't been tested against measurement."], "values": {"unscreened_plasma_energy_of_free_electrons_eV": 4.74, "least_unscreened_plasma_energy_over_polarisations_eV": 4.61, "polarisation_of_plasmon_and_onset": "none, as they are those of the mean ε", "lowest_plasmon_eV": 14.75, "interband_onset_eV": null, "reflectance_percent": {"450 nm": 59, "550 nm": 56, "633 nm": 53, "650 nm": 53}, "permittivity_at_633_nm": {"ε1": 22, "ε2": 25}, "interband_ε2": {"0.5 eV": 14, "0.75 eV": 7.5, "1 eV": 9.5, "1.25 eV": 7.3, "1.5 eV": 15, "2 eV": 25, "3 eV": 31, "5 eV": 13}, "colour_CIELAB": {"L*": 79, "a*": -1, "b*": -3, "C*": 3}, "sunlight_absorbed_by_an_opaque_piece_percent": 46, "daylight_through_a_10_nm_film_percent": 13, "width_of_hyperbolic_range_eV": 0.0, "absorption_of_a_small_sphere_in_water_um2_per_um3": {"400 to 700 nm": 6.4, "700 to 1350 nm": 3.5}, "mean_interband_ε2_from_800_to_2500_nm": 9.4}, "structure": {"cell": {"a": 3.06, "c": 9.027}, "sites": [["Ti", "2g", 0, 0, 0.1721], ["Ru", "1c", 0.5, 0.5, 0], ["Ru", "2h", 0.5, 0.5, 0.3353], ["Ga", "1b", 0, 0, 0.5]], "relaxed_in": "r²SCAN", "starting_structure": "a calculated one from the Alexandria database"}, "ground_state": {"method": "r²SCAN", "program": "dft", "energy_above_hull_meV_per_atom": 22, "magnetic_order": "none"}, "notes_on_the_results": {"notes": ["The free electrons' plasma energy is 4.74 eV (4.8 across c and 4.6 along c). The mean ε₁ first rises through zero at 0.91 eV, but with an ε₂ of 11 that is too damped to count as a plasmon. The lowest zero that is sharp, or has little loss, is the plasmon at 14.75 eV.", "Up to 8 eV, the mean ε₂ of the transitions between bands has a local peak of 35 at 2.6 eV. It is already over 1 at 0.3 eV, the lowest energy that is looked at, so no onset is given. A clear window, in which it stays under 1 just above the plasmon, is looked for only where the plasmon lies under 5 eV.", "Between 0.5 and 5 eV, a small sphere of it in water absorbs with its most prominent peak at 0.88 eV, where its cross-section for each volume is 8.3 μm² per μm³ and ε is −2.8 + 10i for the polarisation that absorbs most. By 5 eV that cross-section has risen further, to 38. The sphere's plasmon needs ε₁ near −3.5 and a small ε₂.", "From 3.15 eV to 3.60 eV, ε₁ is negative for one polarisation and positive for another, and that is the widest of several such stretches. But to count as hyperbolic it has to be larger in size than ε₂ in both, and no such range is 0.05 eV wide. Within that stretch it comes nearest at 3.48 eV, where ε is −2.9 + 23i across c and 2.5 + 25i along c.", "The remaining notes are on the crystal's structure and ground state.", "The crystal lies 22 meV per atom above another structure of this formula, one built by analogy with a form of Ti₂Co₃Ga, in space group P-3m1."]}, "run_times": {"this_property": ["r²SCAN single point with independent-particle optics (6 atoms, 726 k-points, 363-point k-mesh for the optics, 95 bands, k·p interpolation between the k-points): 69 s on 4 vCPUs (Intel Xeon)."]}}